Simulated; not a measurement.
{"formula": "Nb3Os", "space_group": "Pm-3n", "property": "Mössbauer parameters", "of": {"nucleus": "189Os"}, "method": {"name": "r²SCAN", "program": "dft", "known_error": "In our tests its isomer shifts missed 5 measured ones by 0.18 mm/s on average, of a range of 5.3."}, "notes": ["The parameters are for atoms at rest. They are calculated with harder PAW data than usual. Velocities are for the γ ray of 36.2 keV.", "The isomer shift is against a source of ¹⁸⁹Ir, from the density at the nucleus by a straight line that is fitted to the measured shifts of 5 sites. So few sites, none of them in an alloy, make the known error itself unsure, and three of them are complex ions, which we calculated in salts of our own choice.", "The values leave out spin–orbit coupling."], "structure": {"cell": {"a": 5.147}, "sites": [["Nb", "6c", 0.25, 0, 0.5], ["Os", "2a", 0, 0, 0]], "relaxed_in": "r²SCAN", "starting_structure": "a measured one from the Crystallography Open Database"}, "values": {"sites": {"Os": {"isomer_shift_mm_per_s": -1.44, "quadrupole_coupling_mm_per_s": 0}}}, "ground_state": {"method": "r²SCAN", "program": "dft", "energy_above_hull_meV_per_atom": 0, "magnetic_order": "none"}, "notes_on_the_results": {"notes": ["By Löwdin's projections, Os's d orbitals hold 6.88 electrons. These counts move charge from anions to cations, so they compare only between sites with like neighbours, and to about 0.03 electron."]}, "run_times": {"this_property": ["r²SCAN single point with electric field gradients, 2 runs (8 atoms, 800 eV cutoff): 12 s (1,372 k-points) and 38 s (2,916 k-points) on 4 vCPUs (AMD EPYC).", "r²SCAN single point (8 atoms, 686 k-points): 8 s on 4 vCPUs (AMD EPYC).", "Together these used 3.9 vCPU-minutes."]}}